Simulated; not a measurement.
{"formula": "Nd2O2(CN2)", "space_group": "P-3m1", "property": "electric field gradients and quadrupole couplings", "method": {"name": "r²SCAN", "program": "our DFT code", "known_error": "In our tests on 74 crystals, 83 quadrupole couplings of various elements lay typically 10% from the measured ones, and within 25% four times in five, though small ones can be far off."}, "notes": ["The gradients are for atoms at rest. Vzz is the tensor's principal value of largest size. A coupling is the size of eQVzz/h, for the isotope's tabulated quadrupole moment Q (Stone, IAEA, INDC(NDS)-0833, 2021).", "Any hyperfine field from the 4f moments of Nd is left out.", "The remaining notes are on the crystal's structure and ground state.", "Nd is calculated as trivalent, with its 4f electrons held in the core, so their moment and levels are left out. Its PAW file is pslibrary's, regenerated with an added f projector that was set by agreement with VASP.", "The gap in r²SCAN is usually too narrow, but the 4f levels that are left out, above all Pr's and Tb's, can really lie inside a wide gap, and make the real one narrower still."], "structure": {"cell": {"a": 3.904, "c": 8.341}, "sites": [["Nd", "2d", "1/3", "2/3", 0.3193], ["C", "1a", 0, 0, 0], ["O", "2d", "1/3", "2/3", 0.6034], ["N", "2c", 0, 0, 0.1473]], "relaxed_in": "r²SCAN", "starting_structure": "a calculated one from the Materials Project"}, "values": {"sites": {"Nd": {"Vzz_1e21_V_per_m2": null}, "C": {"Vzz_1e21_V_per_m2": -4.14, "asymmetry": 0.0}, "O": {"Vzz_1e21_V_per_m2": -0.49, "asymmetry": 0.0, "isotope": "17O", "quadrupole_coupling_size_MHz": 0.305, "highest_NQR_line_MHz": 0.091}, "N": {"Vzz_1e21_V_per_m2": 1.38, "asymmetry": 0.0, "Vzz_axis": "along c (towards a neighbouring C)", "isotope": "14N", "quadrupole_coupling_size_MHz": 0.683, "highest_NQR_line_MHz": 0.512}}}, "ground_state": {"method": "r²SCAN", "program": "our DFT code", "energy_above_hull_meV_per_atom": 0, "magnetic_order_without_4f_moments": "none"}, "notes_on_the_results": {"notes": ["In 10²¹ V/m², Vzz comes out as +9.09 (asymmetry 0.00) at Nd. That isn't given as a value, since the 4f electrons are frozen as a round shell, which leaves out their own gradient.", "By Löwdin's projections, N's p orbital along the axis of Vzz holds 1.34 electrons, and the two across it 1.41 each on average. These counts move charge from anions to cations, so they compare only between sites with like neighbours, and to about 0.03 electron. In our tests an imbalance of under 0.2 electron followed the gradient poorly.", "The remaining notes are on the crystal's structure and ground state.", "An estimate puts this formula's other structure higher. It rests on a stored DFT result in VASP's r²SCAN, shifted by a fit to the scale of our DFT code's r²SCAN. Only the shift depends on a structure that a learned potential relaxed."]}, "run_times": {"this_property": ["Our DFT code, r²SCAN single point with electric field gradients (7 atoms, 450 k-points): 5 s on 4 vCPUs (AMD EPYC).", "Our DFT code, r²SCAN single point (7 atoms, 450 k-points): 5 s on 4 vCPUs (AMD EPYC).", "Together these used 40 vCPU-seconds."]}}